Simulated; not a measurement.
{"fragment": "COOH", "formula": "CHO2", "covered_by": "chd*, 2 in the cell, or 1.2 a nm²", "abbreviations": {"chd": "1,3-cyclohexadiene, C6H8"}, "face": "Ru(10-15)", "about": "Part of a network of reactions for the thermal atomic layer deposition of Ru on itself. The slab was cut from the crystal at rev-vdW-DF2's lattice (a = 2.711, c = 4.276 Å), and is 7.2 Å thick, with its lowest 50% of atoms held. It has narrow (0001) terraces, between steps of both close-packed sorts. In rev-vdW-DF2's tests of this slab with Cl, CO and an adatom, a finer k-mesh than the energies' moved an energy of adsorption by up to 0.01 eV (0.6%), a wider cell (where the site was the same) by 0.01 eV (0.6%), and more held layers by 0.13 eV (7.0%), where the percentages are of those energies' mean size.", "method": "Plane-wave PAW DFT in our DFT code. rev-vdW-DF2 made the structures and vibrations, from starts that learned potentials proposed, and r²SCAN+rVV10, optB88-vdW and RPBE are single points on those structures. optB88-vdW is close kin to rev-vdW-DF2, so their agreement shows little. RPBE has no dispersion, so it binds large fragments too weakly, to the slab and to each other. A star marks what is adsorbed. Energies are electronic, with no zero-point energy unless they say so. PET-MAD ran with D3 dispersion. The slab is Ru100, with its lowest 50 atoms held, in a cell of 1.69 nm² by 25 Å, with a dipole correction. Its k-mesh is 2×2 shifted for structures and 2×2 shifted for energies, which are extrapolated from a Gaussian smearing of 0.2 eV. Each energy had a search for lower electronic states. rev-vdW-DF2's also tested for a magnet, and the other methods have spin only where it found one. In a bond or a structure the slab's atoms are marked (s) and the layer's (l), and z is from the slab's highest atom under the layer alone. Atoms count as bonded within 1.22 times the sum of their covalent radii plus 0.1 Å, and hollows of different stacking aren't told apart. Wavenumbers are with the slab held still, so by the reduced mass the stretch of a bond to one of its atoms is too low, by up to about half where that atom is much the lighter. The layer is held still too, so the stretch of a heavy atom's bond to one of its light atoms can be several times too low. The layer's copies are spectators, and whatever the equation names is added to them. Every structure has that same count, which stay whole on the slab but are arranged anew, and its energy is taken against the layer alone, as its own search arranged it, which needn't be the lowest way. What is added can squeeze the spectators into the rest of a small cell, which can cost more than on a wide face at this coverage. Only a metal atom that is added, bare or in a complex, may bond to spectators, and not if one of its ligands is their like. Any other bond to one counts as another species, and so as another step. Whether such a layer would form, or last at a process's temperature, isn't tested here.", "the_layer_alone_in_rev-vdW-DF2": {"copies_by_their_bonds": {"C to 1 Ru (×4)": 2}}, "known_errors": ["Against 9 binding energies of H, O and small molecules on Ru, Rh and Ir, derived from measurements, the mean absolute error was 0.33 eV (29% of the mean size) in rev-vdW-DF2, 0.49 (43%) in r²SCAN+rVV10, 0.33 (29%) in optB88-vdW and 0.29 (25%) in RPBE. In rev-vdW-DF2, all of them were too strong. RPBE's error is mostly that of NH₃ and two alkanes, which it binds too weakly or not at all. In rev-vdW-DF2, 7 differences between them of over 0.2 eV (0.61 on average) were 25% off, and 100% had the right sign. So rev-vdW-DF2 missed our pass mark (0.2 eV and 25%, with differences under 50% off and 85% right in sign). Trends between faces are barely tested. No measured case had a halogen, a precursor or a large ligand, or was on Mo or a compound.", "That check is of clean faces. Among spectators only two values were checked, water's binding among O on Ru and CO's barrier to burning among O on Rh (with 0.44 of a layer, against the measured 0.5), and the mean absolute error was 0.18 eV (20% of the mean size) in rev-vdW-DF2, 0.33 (37%) in r²SCAN+rVV10, 0.18 (21%) in optB88-vdW and 0.27 (30%) in RPBE. These are too few for a pass.", "A lower arrangement may exist. A fragment that is no step's reactant has seldom had such a start.", "Of 161 random states and tops on covered faces, a search twice as long from another seed found one lower by over 0.1 eV for 29 (18%), by 1.12 eV at most, and only a higher one for 25. It found one for 1 of the 2 that had none.", "In 14 random cases with no spin in the narrower cells, VASP's r²SCAN+rVV10 gave the saddles' heights over their two ends within 0.008 eV of this program's on average (1.0% of their mean size), and 0.04 eV at worst."], "search": "The learned potential PET-MAD relaxed 66 starts, and then 32 changes to the lowest. Some were set aside, as it bonded to a spectator (6 starts); it broke up (2 starts). Another learned potential relaxed the lowest again. DFT relaxed 4 of the proposed structures.", "reaction": "2 H2O(g) + CH4(g) → COOH* + 3.5 H2(g)", "its_energy_eV": {"covered": {"rev-vdW-DF2": 0.82, "r²SCAN+rVV10": 0.93, "optB88-vdW": 0.74, "RPBE": 1.57, "range": "0.83 eV, 82% of their mean size (0.19 eV without RPBE)", "signs": "agree"}, "clean": {"rev-vdW-DF2": 0.77, "r²SCAN+rVV10": 0.87, "optB88-vdW": 0.69, "RPBE": 1.49}}, "rise_from_the_clean_face_eV": {"rev-vdW-DF2": 0.06, "r²SCAN+rVV10": 0.06, "optB88-vdW": 0.05, "RPBE": 0.08, "range": "0.03 eV, of values near zero (0.01 eV without RPBE)", "signs": "agree"}, "in_rev-vdW-DF2": {"bonded": "O to 1 Ru; C to 1 Ru", "bonded_on_the_clean_face": "O to 1 Ru; C to 1 Ru", "bonds_to_the_slab_Å": {"O1–Ru(s)": [2.11], "C2–Ru(s)": [2.03]}, "own_bonds_Å": {"O1–C2": 1.27, "C2–O3": 1.35, "O3–H4": 0.98}, "bader_charge_e": -0.44, "bader_charges_e": {"O1": -1.1, "C2": 1.16, "O3": -1.07, "H4": 0.56}, "work_function_eV": {"the_layer_alone": 4.21, "with_it": 4.37}, "wavenumbers_cm-1": "35 92 154 234 339 457 605 698 1093 1207 1407 3544", "to_the_nearest_spectators_Å": ["O1–H(l) 3.94", "O1–H(l) 3.95"], "structure_Å": "O1 0.00 0.00 2.03; C2 0.70 -1.05 1.86; O3 1.31 -1.49 2.98; H4 1.82 -2.28 2.70; Ru(s) -0.56 0.41 0.03; Ru(s) 0.77 -1.98 0.06; H(l) -3.90 -0.48 2.34; H(l) 2.64 2.82 2.87"}, "notes": ["Some of the clean face's values are from a cell of another width."], "run_times": ["a search for a fragment's layers with the learned potential PET-MAD (198 atoms): 7,000 s on 16 vCPUs (AMD EPYC).", "anneals by molecular dynamics, and relaxations with a learned potential, and not DFT (128 atoms): 88 s on one shared H100.", "relaxations with a learned potential, and not DFT, 2 runs (128 to 132 atoms): 1 to 2 s each on one shared H100.", "rev-vdW-DF2 relaxation of a slab in our DFT code, 8 runs (128 to 132 atoms): 254 to 1,304 s each on 16 vCPUs (AMD EPYC, Intel Xeon).", "rev-vdW-DF2 single point on a slab in our DFT code, with a search for lower electronic states, 3 runs (128 to 132 atoms): 129 to 1,337 s each on 16 vCPUs (AMD EPYC, Intel Xeon).", "a search for a fragment's poses with the learned potential PET-MAD (104 atoms): 789 s on 16 vCPUs (Intel Xeon).", "a search for a fragment's poses among spectators with the learned potential PET-MAD (132 atoms): 529 s on 16 vCPUs (AMD EPYC).", "r²SCAN+rVV10 single point on a slab in our DFT code, with a search for lower electronic states, 2 runs (128 to 132 atoms): 284 to 354 s each on 16 vCPUs (AMD EPYC).", "optB88-vdW single point on a slab in our DFT code, with a search for lower electronic states, 2 runs (128 to 132 atoms): 93 to 104 s each on 16 vCPUs (AMD EPYC, Intel Xeon).", "RPBE single point on a slab in our DFT code, with a search for lower electronic states, 2 runs (128 to 132 atoms): 68 to 138 s each on 16 vCPUs (AMD EPYC, Intel Xeon).", "rev-vdW-DF2 force constants of an adsorbate by finite differences in our DFT code (132 atoms): 726 s on 16 vCPUs (AMD EPYC)."]}